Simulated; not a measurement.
{"formula": "TiCu", "space_group": "P4/nmm", "property": "surface energy and work function", "of": {"face": "(1 0 0)", "termination": "half a plane of TiCu, with TiCu at 1.55 Å beneath it as cut"}, "method": {"name": "r²SCAN on a slab", "program": "dft", "known_error": "In our r²SCAN tests, work functions were 0.2 eV too low on average and up to 0.7 (37 faces of 16 crystals), and five elements' mean surface energies within 21% of measurement; compounds' are untested."}, "notes": ["The surface stress is rough: in our test on one face of a metal, it went from 0.8 to 1.9 N/m with the mesh and the thickness.", "The cut leaves half of one plane on each side, and a face that ends in a whole plane can have very different values.", "The cut breaks 27.5 Ti–Cu (2.62 to 2.72 Å), 22.0 Ti–Ti (2.78 to 3.10 Å) and 11.0 Cu–Cu (2.54 Å) bonds per nm², for the two new faces together.", "The slab is bare and stoichiometric. A learned potential (PET-OMat) chose its cut and starting positions, from which r²SCAN relaxed it. A reconstruction may have been missed, and no other thickness was tried."], "caution": "The crystal's structure or ground state is in some doubt; see the notes after the results.", "values": {"surface_energy_J_per_m2": 2.43, "work_function_eV": 3.46, "tensile_surface_stress_averaged_over_directions_N_per_m": 2.4, "outer_atoms_move_out_from_slab_middle_A": {"Ti": -0.17, "Cu": -0.16}}, "structure": {"origin_choice": 2, "cell": {"a": 3.1, "c": 5.868}, "sites": [["Ti", "2c", 0.25, 0.25, 0.1459], ["Cu", "2c", 0.25, 0.25, 0.6092]], "relaxed_in": "r²SCAN", "starting_structure": "a measured one from the Crystallography Open Database", "slab": {"atoms": 40, "thickness_A": 15.5, "surface_cell": {"a": 3.1, "b": 11.74, "gamma": 90.0}}}, "ground_state": {"method": "r²SCAN", "program": "dft", "energy_above_hull_meV_per_atom": 0, "magnetic_order": "none"}, "notes_on_the_results": {"notes": ["Another cut of this face gives 2.26 J/m².", "The remaining notes are on the crystal's structure and ground state.", "Learned potentials relaxed some other structures of this formula and put them higher, and DFT didn't calculate them, so one may still be lower."]}, "run_times": {"this_property": ["The learned potential PET-OMat, first guess at the structure, which DFT may not use (4 atoms): 8 s on 4 vCPUs (AMD EPYC).", "The learned potential PET-OMat, screening and relaxations of candidate slabs, 3 runs (at most 112 atoms): from 26 s (1 face) to 89 s (14 faces) on 16 vCPUs (AMD EPYC), summing to 2.8 min.", "r²SCAN relaxation in a fixed cell, 5 runs (cell with vacuum): from 24 s (12 atoms, 144 k-points, 4 steps) to 14 min (48 atoms, 36 k-points, 5 steps) on 16 vCPUs, summing to 34 min.", "r²SCAN single point, 6 runs: from 22 s (4 atoms, 3,888 k-points) to 80 s (8 atoms, 2,160 k-points) on 4 vCPUs (AMD EPYC), summing to 5.4 min.", "r²SCAN single point, 4 runs (cell with vacuum): from 30 s (20 atoms, 180 k-points) to 7.5 min (48 atoms, 90 k-points) on 16 vCPUs (AMD EPYC), summing to 14 min.", "Together these used 14 vCPU-hours.", "These runs were for 5 cuts of its faces together."]}}